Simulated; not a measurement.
{"formula": "CsU2(PO4)3", "space_group": "P2_1/c", "property": "band gap", "method": {"name": "HSE06, without phonons or spin–orbit coupling", "program": "dft", "known_error": "We have no test on such magnets, and in our tests on four magnetic dioxides of actinides HSE06 missed the measured gap by 0.3 eV on average."}, "notes": ["Spin–orbit coupling, which is left out, splits a partly filled f shell, and may change this gap markedly.", "Coordinates of k are in the reciprocal axes of the conventional cell.", "The remaining notes are on the crystal's structure and ground state.", "The ground state's moments on uranium are the spins alone, without the orbital moments that spin–orbit coupling brings. The real moments on uranium, and their order, may be quite different, or they may vanish.", "r²SCAN+U can choose the wrong magnetic order, or give one to a crystal that really has none."], "caution": "The crystal's structure or ground state is in some doubt; see the notes after the results.", "structure": {"cell": {"a": 9.243, "b": 8.662, "c": 17.736, "beta": 120.59}, "sites": [["Cs", "4e", 0.1683, 0.0084, 0.4127], ["U", "4e", 0.1582, 0.0007, 0.9087], ["U", "4e", 0.4605, 0.5271, 0.2085], ["P", "4e", 0.1912, 0.2329, 0.7397], ["P", "4e", 0.2036, 0.7013, 0.6043], ["P", "4e", 0.5028, 0.7086, 0.4081], ["O", "4e", 0.0333, 0.1817, 0.1711], ["O", "4e", 0.0448, 0.6713, 0.6091], ["O", "4e", 0.147, 0.1347, 0.7972], ["O", "4e", 0.1963, 0.5987, 0.5319], ["O", "4e", 0.2181, 0.6281, 0.0853], ["O", "4e", 0.253, 0.1258, 0.6931], ["O", "4e", 0.3275, 0.148, 0.2955], ["O", "4e", 0.3362, 0.6765, 0.4046], ["O", "4e", 0.3514, 0.17, 0.9994], ["O", "4e", 0.3641, 0.6716, 0.6944], ["O", "4e", 0.4838, 0.1186, 0.6083], ["O", "4e", 0.4866, 0.1111, 0.1612]], "relaxed_in": "r²SCAN+U (U = 1 eV on uranium)", "starting_structure": "a measured one from the Crystallography Open Database"}, "values": {"band_gap_eV": 3.18, "gap_type": "direct", "valence_top_at": "zone-boundary point k = (0.5, 0, 0)", "conduction_bottom_at": "zone-boundary point k = (0.5, 0, 0)", "least_direct_gap_eV": 3.18, "band_gap_with_spin_orbit_eV": null, "sizes_of_the_largest_moments_within_atomic_spheres_μB": {"U": 1.68}}, "ground_state": {"method": "r²SCAN+U", "program": "dft", "energy_above_hull_meV_per_atom": 0, "band_gap_eV": 1.7, "band_gap_with_spin_orbit_eV": 1.48, "magnetic_order": "ferromagnetic", "kind_of_order_is_decided_in_this_method": false}, "notes_on_the_results": {"notes": ["Both edges belong to the majority spin.", "The conduction bands are as low at Γ, to within 0.01 eV.", "HSE06 with spin–orbit coupling isn't set up here for magnets. The change that the coupling makes in r²SCAN+U would leave a gap of 2.96 eV, but what it does to this partly filled shell there needn't hold in HSE06.", "The remaining notes are on the crystal's structure and ground state.", "The magnetic order is undecided, since the lowest states are too close to rank with confidence.", "The ground state's band edges weren't searched for again with spin–orbit coupling, so its gap with that may be too wide."]}, "run_times": {"this_property": ["HSE06 single point with band energies, 2 runs (72 atoms, 4 k-points, bands at 6 k-points, spin-polarised): 65 to 69 min each on 32 vCPUs.", "PBEsol+U single point, 2 runs (72 atoms, 4 k-points, spin-polarised): 50 s to 19 min each on 16 vCPUs (Intel Xeon).", "PBEsol+U search for the lowest filling of the orbitals (72 atoms, 4 k-points, spin-polarised, light settings): 18 min on 16 vCPUs (Intel Xeon).", "HSE06 single point with band energies, with its SCF unconverged (72 atoms, 4 k-points, bands at 6 k-points, spin-polarised): 6.0 min on 32 vCPUs (AMD EPYC).", "Together these used 85 vCPU-hours."]}}